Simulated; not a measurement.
{"property": "adsorption energy", "adsorbate": "CH2", "adsorbate_name": "methylene", "adsorbate_formula": "CH2", "surface": "bare NiAl(110)", "series": ["Adsorption of CHx on bare NiAl(110), changing the number of H", "Adsorption of CH2 on bare silicides and aluminides, changing the compound"], "definition": "The energy of the slab with one adsorbate, less those of the relaxed clean slab and the free adsorbate, so that a negative one means binding. It has no zero-point, thermal or spin–orbit term.", "method": "Plane-wave PAW DFT, with a dipole correction and Gaussian smearing of 0.2 eV, extrapolated to none. r²SCAN+rVV10 relaxed the slabs at a cutoff of 570 eV with a shifted 2×2 mesh, and their energies are single points with a Γ-centred 3×3 mesh. rev-vdW-DF2, vdW-DF2 and RPBE each relaxed the lowest structure and its references again, with no search of its own (so a looser form may be lower in it) and with the slab scaled to its own lattice, at 510 eV (570 for vdW-DF2). The free adsorbate is in a box, at Γ with 0.01 eV of smearing. The DFT code's cutoffs are the middle of a smooth edge, and its single points have its search for lower electronic states. The slab's runs have no spin, and that with the adsorbate was tested for a magnetic state.", "slab": "The slab was cut from the bulk crystal, with 4 atomic layers. The lowest 2 are held at the bulk's places. Its cell has 32 Ni and 32 Al, and one adsorbate on one side, which is 1.08 per nm².", "search": "The learned potential PET-MAD with D3 and another learned potential proposed poses from 208 starts and 24 further moves. DFT took a few steps in 10 trials, and went on to relax 4. The search was for the whole molecule, and didn't look for its reactions, whose products may lie much lower. Starts were put in contact, so a barrier may lie between the gas and a structure here.", "known_errors": "Against 21 measured energies of atoms, CH₃, CO and NO on late transition metals, most at a higher coverage than ours, r²SCAN+rVV10 failed our check. It missed them by 0.55 eV on average (23% of their mean), always binding too strongly, and changes between like cases by 0.14 eV (38%). The other methods' errors in the energies were 20% in rev-vdW-DF2, 8% in vdW-DF2 and 8% in RPBE. For CO and NO alone r²SCAN+rVV10's error was 51%, and it put CO on another site on 4 of 5 metals where it is measured on top. Against the RPA on its own structures, on Cu, Ru, Mo and TiN, r²SCAN+rVV10 bound molecules more strongly by 0.42 eV on average (44%, in 38 cases), and atoms and radicals by 0.45 eV (12%, in 17). rev-vdW-DF2 did so by 21% and 13%. In 70 random cases, two searches that were at least as thorough as this one differed by over 0.05 eV in five (by up to 1.2 eV, or about 50%), and in a sixth only one of them found a minimum with the molecule whole. So a lower structure is missed in a few per cent or more. In 25 cases, 1.3 to 2 times the area moved the energy by 0.02 eV on average (1%), and 0.19 at most. On ten metallic faces two more held layers moved CO's and O's energies by 0.06 eV on average (2%), and by 0.13 at most.", "adsorption_energy_eV": {"r²SCAN+rVV10": -3.5, "rev-vdW-DF2": -3.61, "vdW-DF2": -3.1, "RPBE": -3.08}, "agreement": "The 4 functionals agree on the sign. They span 0.53 eV, or 15% of r²SCAN+rVV10's value.", "in_r²SCAN+rVV10": {"geometry": {"about": "A bond here is a distance within 0.4 Å of the sum of two covalent radii, or 0.3 Å with H.", "binding": "Its C is bonded to 1 Al and 2 Ni of the surface, in a hollow with no atom of the next layer beneath it.", "bonds_to_the_surface": {"adsorbate C (which had bonds to 2 H) to surface Ni": {"ang": [1.98, 2.03], "bond_index_ICOBI": [0.42, 0.36]}, "adsorbate C (which had bonds to 2 H) to surface Al": {"ang": [2.07], "bond_index_ICOBI": [0.51]}}, "height_of_its_lowest_C_over_the_outermost_Al_and_Ni_ang": 1.39, "its_most_changed_bonds_free_and_adsorbed_ang": {"C–H": [[1.078, 1.117], [1.078, 1.089]]}, "angles_free_and_adsorbed_deg": {"at its bonded C": [[134.1], [100.8]]}, "largest_move_in_the_slab_but_for_H_ang": {"Ni": 0.15}, "shortest_distance_to_its_periodic_images_ang": 8.39}, "parts_of_the_energy_eV": {"straining_the_slab": 0.18, "straining_the_adsorbate": 0.48, "joining_the_two_in_those_shapes": -4.16}, "rVV10's_term_within_the_whole_eV": -0.15, "bader_charges_e": {"net_on_the_adsorbate's_atoms": -0.82, "at_its_closest_bonds_before_and_after": {"surface Ni": [-1.81, -1.25], "adsorbate C (which had bonds to 2 H)": [-0.17, -0.85], "surface Al": [1.51, 1.9]}}, "dipole_of_the_free_adsorbate_debye": 0.57, "work_function_clean_and_covered_eV": [4.87, 4.61], "d_band_centre_of_the_clean_site_from_the_fermi_level_eV": {"Ni": -1.65}, "moments_muB": {"free_adsorbate": 2.0, "clean_slab": 0.0, "slab_with_the_adsorbate": 0.0, "of_which_on_the_adsorbate_by_hirshfeld": 0.0}, "vibrations": {"about": "Harmonic and unscaled. The slab is fixed but for atoms bonded to the adsorbate (unless 6.5 or more times as heavy as their partner), so some modes are partly the slab's. The zero-point change is with all of it fixed. The adsorbed list has only modes with over 12% of their kinetic energy on the adsorbate. Modes against the surface are rough, and those under 100 cm⁻¹ aren't listed.", "free_per_cm": [3366, 3133, 1058], "adsorbed_per_cm": [3095, 2794, 1429, 734, 600, 533, 397, 374, 312, 278, 231, 198, 152, 131, 111], "change_of_zero_point_energy_on_adsorption_eV": 0.15}, "other_relaxed_structures": [{"binding": "Its C is bonded to 1 Al and 2 Ni of the surface; 1 of its H is bonded to 1 Ni of the surface.", "closest_bonds": ["adsorbate C (which had bonds to 2 H) to surface Ni, 1.99 Å", "adsorbate C (which had bonds to 2 H) to surface Al, 1.99 Å"], "energy_from_the_same_zero_eV": -3.49}, {"binding": "Its C is bonded to 2 Al and 2 Ni of the surface; 1 of its H is bonded to 1 Ni of the surface.", "closest_bonds": ["adsorbate C (which had bonds to 2 H) to surface Ni, 1.99 Å", "adsorbate C (which had bonds to 2 H) to surface Ni, 2.09 Å"], "energy_from_the_same_zero_eV": -3.48}, {"binding": "Its C is bonded to 2 Al and 1 Ni of the surface, in a hollow with no atom of the next layer beneath it.", "closest_bonds": ["adsorbate C (which had bonds to 2 H) to surface Ni, 2.01 Å", "adsorbate C (which had bonds to 2 H) to surface Al, 2.01 Å"], "energy_from_the_same_zero_eV": -3.43}], "structure": {"about": "In Å, from the slab's nearest atom, with z along the outward normal.", "cell_ang": [[11.43, 0.0, 0.0], [-5.715, 8.082, 0.0], [0.0, 0.0, 23.0]], "adsorbate": ["C 1.27 -0.58 1.40", "H 1.45 0.13 2.21", "H 1.13 -1.52 1.98"], "nearest_atoms_of_the_slab": ["Ni 0.00 0.00 0.00", "Al 1.35 -2.16 0.07", "Ni 2.64 -0.05 0.00", "Al 1.32 2.09 0.06", "Al -1.53 -2.05 0.08", "Al 1.33 -0.06 -2.02", "Al 4.18 -2.06 0.09", "Ni -0.12 -4.09 -0.11", "Ni 2.78 -4.11 -0.12", "Al 4.17 1.96 0.10"]}}, "as_the_other_functionals_relaxed_it": {"rev-vdW-DF2": {"lattice_longer_by_percent": 0.8, "bond_from_its_C_to_Ni_ang": 1.98}, "vdW-DF2": {"lattice_longer_by_percent": 2.8, "binding": "Its C is bonded to 1 Al and 1 Ni of the surface.", "bond_from_its_C_to_Al_ang": 1.98}, "RPBE": {"lattice_longer_by_percent": 2.1, "bond_from_its_C_to_Ni_ang": 1.99}}, "orbital_levels_from_the_vacuum_eV": {"about": "An empty level within 1.2 eV of the vacuum is left out.", "r²SCAN+rVV10": {"free_adsorbate": {"highest_filled": -6.16, "lowest_empty": -2.29}}}, "runs_below": "They are those on the slab with its adsorbate, and any that ran out of memory. The references' had like inputs, and are left out with their warnings. The first steps were stopped after six on purpose, which the DFT code can call a failure.", "run_times": ["relaxations with a learned potential, and not DFT (67 atoms): 15 s on one shared H100.", "search for poses with the learned potential PET-MAD-S 1.6.0 and D3 (67 atoms): 327 s on 16 vCPUs (Intel Xeon).", "r²SCAN+rVV10 first steps from several poses in the DFT code, 3 runs (67 atoms): 273 to 514 s each on 8 vCPUs (Intel Xeon).", "r²SCAN+rVV10 forces at displaced structures, for vibrations, in the DFT code (67 atoms): 4,553 s on 8 vCPUs (Intel Xeon).", "r²SCAN+rVV10 single point, 4 runs (67 atoms): 188 to 1,797 s each on 8 vCPUs (AMD EPYC, Intel Xeon).", "rev-vdW-DF2 relaxation (67 atoms): 108 s on 8 vCPUs (AMD EPYC).", "rev-vdW-DF2 single point (67 atoms): 64 s on 8 vCPUs (AMD EPYC).", "vdW-DF2 relaxation (67 atoms): 210 s on 8 vCPUs (Intel Xeon).", "vdW-DF2 single point (67 atoms): 55 s on 8 vCPUs (AMD EPYC).", "RPBE relaxation (67 atoms): 49 s on 8 vCPUs (AMD EPYC).", "RPBE single point (67 atoms): 62 s on 8 vCPUs (AMD EPYC)."]}